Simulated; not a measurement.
{"formula": "Ba2NBr", "space_group": "R3m", "property": "refractive index and optical absorption", "method": {"name": "r²SCAN+rVV10 by independent particles, moved to HSE06's gap, without excitons, local fields, phonons or spin–orbit coupling", "program": "dft", "known_error": "In our tests on 54 crystals with direct gaps over 1.2 eV, it missed the refractive index measured below the gap by 3% on average, while Abbe numbers were about a quarter too high, and absorption near the edge was often only half the measured."}, "notes": ["The onsets share the error of HSE06's gap. In our tests on 150 semiconductors to which it gave 1 to 4 eV, HSE06 missed the measured gap by 0.3 eV on average, and was up to about 1 eV too narrow in ionic ones.", "Coordinates of k are in the reciprocal axes of the conventional cell.", "The remaining notes are on the crystal's structure and ground state.", "The gap in r²SCAN+rVV10 is typically 20 to 30% too narrow, by our tests."], "structure": {"cell": {"a": 4.067, "c": 23.817}, "sites": [["Ba", "3a", 0, 0, 0], ["Ba", "3a", 0, 0, 0.2094], ["N", "3a", 0, 0, 0.6052], ["Br", "3a", 0, 0, 0.4383]], "relaxed_in": "r²SCAN+rVV10", "starting_structure": "a calculated one from the Alexandria database"}, "values": {"refractive_index_at_long_wavelengths": 2.25, "electronic_permittivity": 5.06, "refractive_index_at_589_nm": 2.44, "refractive_index_at_589_nm_by_polarisation": {"across c": 2.44, "along c": 2.43}, "birefringence_at_long_wavelengths": 0.018, "birefringence_at_589_nm": 0.005, "abbe_number": null, "onset_of_direct_absorption_at_1_per_μm_eV": 2.44, "onset_above_band_gap_eV": 0.18, "onset_of_direct_absorption_at_10_per_μm_eV": 3.04, "direct_absorption_at_589_nm_per_μm": 0, "efficiency_of_an_ideal_solar_cell_0.5_μm_thick_by_direct_absorption_percent": 13.6}, "ground_state": {"method": "r²SCAN+rVV10", "program": "dft", "energy_above_hull_meV_per_atom": 6, "magnetic_order": "none"}, "notes_on_the_results": {"notes": ["Every transition is moved up by 0.68 eV, which makes the least direct gap 2.26 eV, as in HSE06. That is also its band gap.", "The transition across r²SCAN+rVV10's least direct gap, at the zone-boundary point k = (0, 0.5, 1), is weak: its Kane energy 2|p|²/m is 0.09 eV, as a mean over polarisations (0.01 across c and 0.23 along c). No transition at that point up to 3.0 eV higher has a mean Kane energy of 1 eV.", "Some polarisation reaches 1 per μm at 2.28 eV, and at 2.50 eV all of them do, a spread of 0.22 eV. By axis, it is first reached at 2.50 eV across c and 2.28 eV along c.", "Up to 9 eV, the mean ε₂, smoothed by 0.1 eV, has peaks of 4.1 at 3.5 eV, 5.7 at 4.7 eV, 5.4 at 7.4 eV and 4.9 at 8.2 eV.", "The mean index rises by 0.1984 from 656 to 486 nm, for an Abbe number of 7.2, which doesn't count, since the crystal absorbs at or near those wavelengths.", "Sunlight (AM1.5G) offers 9.6 mA/cm² above the band gap of 2.26 eV, of which a film 500 nm thick on a mirror, with no reflection at its front, absorbs 7.6. With only the radiative loss of a perfect absorber with that gap, a film's efficiency would be 13.6%.", "The remaining notes are on the crystal's structure and ground state.", "The crystal lies 6 meV per atom above another structure of this formula, one from our own calculations in space group P-3m1."]}, "run_times": {"this_property": ["HSE06 single point with band energies (4 atoms, 100 k-points, bands at 1 k-point): 11 s on 16 vCPUs (Intel Xeon).", "r²SCAN+rVV10 single point with independent-particle optics (4 atoms, 196 k-points, 47 bands, k·p interpolation between the k-points): 28 s on 4 vCPUs (Intel Xeon).", "r²SCAN+rVV10 single point with independent-particle optics (4 atoms, 196 k-points, 1 k-point for the optics, 19 empty bands): 23 s on 4 vCPUs (Intel Xeon).", "Together these used 6.3 vCPU-minutes."]}}